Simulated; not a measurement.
{"formula": "Ir3PtGa4", "space_group": "P4/mmm", "property": "plasma frequency and Fermi velocity", "method": {"name": "r²SCAN", "program": "The DFT code and BoltzTraP2 26.3.1", "known_error": "In our tests on 28 metals, its plasma frequencies missed the measured ones by 13% in the median and were mostly too high, most of all in the magnets Fe and FeSn, at 1.7 and 2.6 times the measured."}, "notes": ["BoltzTraP2 interpolated the bands from 432 irreducible k-points. The sums over the Fermi surface are at 300 K, without spin–orbit coupling. The plasma frequency is Drude's, unscreened. All electrons are taken to have one mean free path λ, which isn't calculated. Correlations that make electrons heavier are left out."], "values": {"plasma_frequency_eV": 5.96, "rms_fermi_velocity_1e5_m_per_s": 9.62, "resistivity_times_mean_free_path_1e-16_ohm_m2": 13.9, "lowest_plasma_frequency_eV": 5.6, "highest_plasma_frequency_eV": 6.63, "resistivity_times_mean_free_path_along_best_axis_1e-16_ohm_m2": 11.5, "resistivity_times_mean_free_path_along_worst_axis_1e-16_ohm_m2": 15.5}, "structure": {"cell": {"a": 2.904, "c": 13.415}, "sites": [["Ir", "1a", 0, 0, 0], ["Ir", "2g", 0, 0, 0.245], ["Pt", "1b", 0, 0, 0.5], ["Ga", "2h", 0.5, 0.5, 0.1218], ["Ga", "2h", 0.5, 0.5, 0.3659]], "relaxed_in": "r²SCAN", "starting_structure": "a calculated one from the Alexandria database"}, "ground_state": {"method": "r²SCAN", "program": "dft", "energy_above_hull_meV_per_atom": 49, "magnetic_order": "none"}, "notes_on_the_results": {"notes": ["The plasma frequency is 5.60 eV in the ab plane and 6.63 along c, with a root mean square of 5.96. On their own k-mesh, these sums have 0.21 states per eV and atom at the Fermi level.", "The resistivity times λ is 15.5 × 10⁻¹⁶ Ω m² in the ab plane and 11.5 along c, with a harmonic mean of 13.9."]}, "run_times": {"this_property": ["r²SCAN single point with band energies, 2 runs (8 atoms, 392 k-points): 16 s (bands at 84 k-points) and 21 s (bands at 200 k-points) on 4 vCPUs (AMD EPYC).", "r²SCAN single point with band energies, 3 runs (8 atoms, 392 k-points): from 12 s to 13 s (both of those: bands at 320 k-points) on 16 vCPUs (AMD EPYC), summing to 37 s.", "BoltzTraP2, band interpolation and Boltzmann transport, 3 runs (8 atoms, 7 bands): from 10 s (432 irreducible k-points) to 11 s (200 irreducible k-points) on 4 vCPUs (AMD EPYC), summing to 32 s.", "Together these used 14 vCPU-minutes."]}}